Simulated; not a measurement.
{"formula": "CeZr2MoO8", "space_group": "Cmmm", "property": "refractive index and optical absorption", "method": {"name": "r²SCAN+U by independent particles, moved to HSE06's gap, without excitons, local fields, phonons or spin–orbit coupling", "program": "dft", "known_error": "We have no test on magnets, and in our tests on 54 other crystals with direct gaps over 1.2 eV, it missed the refractive index measured below the gap by 3% on average."}, "notes": ["In a magnet one shift for all transitions is crude, and those within an ion's own shell, which colour many such crystals, are missing. r²SCAN+U misplaces the f levels of Ce, so the transitions from or to them are unreliable.", "The onsets share the error of HSE06's gap. In our one test on a magnet of a 4d or 5d metal HSE06's gap was about 2 eV wider than the measured one, and in 44 magnetic insulators of 3d metals it missed by 0.7 eV on average.", "The remaining notes are on the crystal's structure and ground state.", "The gap in r²SCAN+U may be too narrow, but a U on Mo or W can also open a gap in a crystal that is really a metal.", "r²SCAN+U can choose the wrong magnetic order, or give one to a crystal that really has none."], "caution": "Some of these results are doubtful; see the notes after them.", "structure": {"cell": {"a": 6.926, "b": 6.935, "c": 6.607}, "sites": [["Ce", "2a", 0, 0, 0], ["Zr", "4l", 0, 0.5, 0.2562], ["Mo", "2d", 0, 0, 0.5], ["O", "4i", 0, 0.3179, 0], ["O", "4j", 0, 0.2964, 0.5], ["O", "8o", 0.1998, 0, 0.272]], "relaxed_in": "r²SCAN+U (U = 1 eV on Ce and 2.7 eV on Mo)", "starting_structure": "a calculated one from the Alexandria database"}, "values": {"refractive_index_at_long_wavelengths": 2.33, "electronic_permittivity": 5.44, "refractive_index_at_589_nm": 2.38, "refractive_index_at_589_nm_by_polarisation": {"along a": 2.43, "along b": 2.41, "along c": 2.3}, "birefringence_at_long_wavelengths": 0.228, "birefringence_at_589_nm": 0.129, "abbe_number": null, "onset_of_direct_absorption_at_1_per_μm_eV": 1.89, "onset_above_band_gap_eV": 0.24, "onset_of_direct_absorption_at_10_per_μm_eV": 2.03, "direct_absorption_at_589_nm_per_μm": 25, "efficiency_of_an_ideal_solar_cell_0.5_μm_thick_by_direct_absorption_percent": 18.3}, "ground_state": {"method": "r²SCAN+U", "program": "dft", "energy_above_hull_meV_per_atom": 120, "magnetic_order": "antiferromagnetic"}, "notes_on_the_results": {"notes": ["Every transition is moved up by 0.47 eV, which makes the least direct gap 1.69 eV, as in HSE06. The band gap in HSE06 is 1.64 eV, and without phonons nothing is absorbed between the two.", "The transition across r²SCAN+U's least direct gap is forbidden or nearly so: its Kane energy 2|p|²/m is under 0.01 eV. No transition at that point up to 3.0 eV higher has a mean Kane energy of 1 eV.", "Some polarisation reaches 1 per μm at 1.72 eV, and at 1.98 eV all of them do, a spread of 0.27 eV. By axis, it is first reached at 1.90 eV along a, 1.89 eV along b and 1.72 eV along c. In between, the strongest absorption falls back to 0.81 per μm, at 1.80 eV.", "Up to 9 eV, the mean ε₂, smoothed by 0.1 eV, has peaks of 4.0 at 2.1 eV, 3.9 at 4.5 eV and 5.5 at 6.6 eV.", "Light of 589 nm lies above the direct gap, so the index there is the real part of a complex one, which we haven't tested and which can change fast with the wavelength. The mean index doesn't rise from 656 nm to 486, where it is 2.73 and 2.11, so it has no Abbe number.", "The mean indices, the absorption, its onsets and the efficiency are from n and k averaged over the three principal polarisations, whose permittivities are the eigenvalues of the complex tensor. The electronic permittivity is the mean of those eigenvalues in the static limit, and so needn't be the mean index squared. At 589 nm the three polarisations have indices of 2.30, 2.41 and 2.43, and coefficients 4πk/λ of 64, 2.0 and 9.7 per μm. Where the polarisations differ much, a real film or powder can be far from their mean, depending on its grains' size and orientation. Strong transitions at lower photon energies push at least one polarisation's ε₁ near or below zero there. Local fields and those transitions' lifetimes would move and weaken that resonance, so the values at this wavelength are only rough.", "Sunlight (AM1.5G) offers 24.3 mA/cm² above the band gap of 1.64 eV, of which a film 500 nm thick on a mirror, with no reflection at its front, absorbs 14.9. With only the radiative loss of a perfect absorber with that gap, a film's efficiency would be 18.3%.", "The order of its spins splits polarisations that the given structure makes alike, so the spread of the onsets is unsure, and the birefringence may owe something to that order.", "HSE06 can hold up moments and open a false gap in a compound of a 4d or 5d metal that is really a metal, as many ruthenates and molybdates are."]}, "run_times": {"this_property": ["HSE06 single point with band energies, 2 runs (24 atoms, 30 k-points, bands at 7 k-points, spin-polarised): 11 to 14 min each on 16 vCPUs (Intel Xeon).", "PBEsol+U single point, 2 runs (24 atoms, 12 k-points, spin-polarised): 24 to 28 s each on 4 vCPUs (Intel Xeon).", "PBEsol+U search for the lowest filling of the orbitals (24 atoms, 12 k-points, spin-polarised, light settings): 94 s on 4 vCPUs (Intel Xeon).", "r²SCAN+U single point with independent-particle optics, 2 runs (24 atoms, 128 k-points, spin-polarised): 64 s (1 k-point for the optics, 85 empty bands) and 26 min (124 empty bands, k·p interpolation between the k-points) on 16 vCPUs (Intel Xeon).", "Together these used 14 vCPU-hours."]}}